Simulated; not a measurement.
{"formula": "BaB2Se6", "space_group": "Cmce", "property": "point defect", "of": {"defect": "P on Se's site", "site": ["Se", "16g", 0.208, 0.1853, 0.5921]}, "method": {"name": "HSE06 supercell at one k-point, with the atoms held where r²SCAN left them after a search in PBEsol, and corrected for its size", "program": "VASP 6.6.1, with our DFT code for the band gap and the permittivities, and pydefect 0.10.1 for the correction"}, "notes": ["Only the nearest neighbours are listed, so longer bonds may be left out.", "The remaining notes are on the crystal's structure and ground state.", "The gap in r²SCAN is typically 20 to 30% too narrow, by our tests."], "caution": "Some of these results are doubtful; see the notes after them.", "structure": {"cell": {"a": 11.398, "b": 7.715, "c": 10.515}, "sites": [["Ba", "4a", 0, 0, 0], ["B", "8d", 0.3867, 0, 0], ["Se", "8f", 0, 0.0993, 0.3634], ["Se", "16g", 0.208, 0.1853, 0.5921]], "relaxed_in": "r²SCAN", "starting_structure": "a measured one from the Crystallography Open Database"}, "values": {"host_band_gap_eV": 2.71, "stable_charges": [1, 0, -1], "transition_levels": [{"charges": "+1/0", "above_valence_band_eV": 0.87, "below_conduction_band_eV": 1.84}, {"charges": "0/-1", "above_valence_band_eV": 1.17, "below_conduction_band_eV": 1.54}]}, "ground_state": {"method": "r²SCAN", "program": "our DFT code", "energy_above_hull_meV_per_atom": 4, "magnetic_order": "none"}, "notes_on_the_results": {"notes": ["Charges from +1 to −1 were calculated, in a supercell of 54 atoms whose images lie 10.5 Å apart. There, at one mean-value k-point, away from Γ, VASP relaxed ten defect structures with PBEsol, and then, with r²SCAN, the best at each charge that the defect held. A relaxation stops, often at its first step in the second functional, once it is predicted to gain under 4 meV more in the first or 8 meV in the second, and that gain is counted. One that runs out of steps may have up to 50 meV left. The size correction (after Kumagai and Oba) uses a static permittivity taken as 10.9 to 18.0 by axis. In our DFT code's perturbation theory with r²SCAN a polar vibration is too near zero in frequency to fix the permittivity, and that vibration is taken as real and very soft. Of two sites it is on the one that is lowest at a charge of −1, by 0.43 eV in PBEsol. Its other charges were started only there, and on another site its levels may differ.", "VASP then ran HSE06 on three of the defect's structures and on the perfect cell, with the atoms held. Those are the states that were stable in r²SCAN or might become so, and the hybrid hasn't tested any other charge. The valence-band top is the perfect cell's highest level, moved by r²SCAN's step from its k-point to the true top, and the gap of 2.7 eV is HSE06's by our DFT code.", "As the Fermi level rises through the gap, the defect's charge goes from +1 to 0, then −1. (+1/0) lies 0.87 eV above the valence-band top and 1.84 eV below the conduction-band bottom. (0/−1) lies 1.17 eV above the valence-band top and 1.54 eV below the conduction-band bottom.", "Counting from the valence-band top, the study from r²SCAN's energies, in the same gap, has (+1/0) at 0.74 eV; (0/−1) at 1.15 eV.", "At a charge of −1, it has 1 B at 1.91 Å and 1 Se at 2.31 Å, where Se had 1 B at 2.04 Å and 1 Se at 2.38 Å. At a charge of 0, with one unpaired electron and 57% of the atoms' spin on one P, it has 1 B at 1.92 Å and 1 Se at 2.24 Å, where Se had 1 B at 2.04 Å and 1 Se at 2.38 Å. At a charge of +1, it has 1 B at 1.90 Å and 1 Se at 2.23 Å, where Se had 1 B at 2.04 Å and 1 Se at 2.38 Å, and lies 0.7 Å off the site.", "HSE06 often makes so wide a gap too narrow, by a few tenths of an eV or, in the widest, by over 2 eV, so levels may lie further from one edge or both than is given, and one just inside the true gap may be missed."], "on_the_method": {"known_error": "Only two deep acceptors' levels were checked, which were 0.06 and 0.13 eV deeper than measured."}}, "run_times": {"this_property": ["Our DFT code, r²SCAN single point, 2 runs (18 atoms): 11 s (24 k-points) and 25 s (96 k-points) on 4 vCPUs (AMD EPYC).", "Our DFT code, HSE06 single point with band energies (18 atoms, 24 k-points, bands at 3 k-points): 4.5 min on 16 vCPUs (AMD EPYC).", "Our DFT code, r²SCAN single point with band energies (18 atoms, 63 k-points, bands at 4 k-points): 19 s on 4 vCPUs (AMD EPYC).", "Our DFT code, r²SCAN DFPT Γ-point phonons, permittivity and Born charges with their ground state (18 atoms, 32 k-points, further k-points of its own for the field's response): 1.8 min on 16 vCPUs (AMD EPYC).", "Our DFT code, r²SCAN DFPT Γ-point phonons with their ground state (18 atoms, 144 k-points): 2.5 min on 16 vCPUs (AMD EPYC).", "pydefect, finite-size charge corrections, 11 runs: 2 to 3 s each on 4 vCPUs (Intel Xeon), summing to 23 s.", "Its runs, timed or not, include those on the perfect crystal, and the semilocal search for the defect's structures."]}}